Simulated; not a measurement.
{"formula": "Ba5Ta2O10", "space_group": "Cmc2_1", "property": "Pockels effect", "method": {"name": "r²SCAN perturbation theory for χ⁽²⁾, the Raman tensors, the Born charges and the vibrations at Γ, in a clamped cell at 0 K and at low optical frequency", "program": "The DFT code, with our own scripts for combining those by Veithen, Gonze and Ghosez's formula", "known_error": "In our tests of χ⁽²⁾, from which the electrons' part follows, on 17 crystals with gaps over 1.5 eV in r²SCAN, a main entry was typically 15% from the one measured with infrared light and at worst 3 times it, in NaNO₂, and small entries were far rougher."}, "notes": ["The electrons' response keeps r²SCAN's own gap, which is about 3.4 eV on its k-mesh, though a mesh can miss the band edges. The electrons' part of r doesn't rest on the vibrations, and is given for its own best directions.", "The values leave out spin–orbit coupling.", "The remaining notes are on the crystal's structure and ground state.", "In a wide-gap oxide of Ti, V, Nb, Ta, Mo or W, the gap in r²SCAN is typically 0 to 15% below the measured edge of absorption, by our tests."], "caution": "Some of these results are doubtful; see the notes after them.", "structure": {"cell": {"a": 6.058, "b": 10.594, "c": 18.192}, "sites": [["Ba", "4a", 0, -0.0014, 0], ["Ba", "4a", 0, 0.0067, 0.2686], ["Ba", "4a", 0, 0.3138, 0.1122], ["Ba", "4a", 0, 0.3256, 0.8854], ["Ba", "4a", 0, 0.3442, 0.6567], ["Ta", "4a", 0, 0.3328, 0.4637], ["Ta", "4a", 0, 0.3434, 0.3033], ["O", "4a", 0, 0.0718, 0.1334], ["O", "4a", 0, 0.1941, 0.3734], ["O", "4a", 0, 0.475, 0.5259], ["O", "4a", 0, 0.4863, 0.7651], ["O", "8b", 0.2198, 0.4078, 0.3882], ["O", "8b", 0.2299, 0.2368, 0.5094], ["O", "8b", 0.2389, 0.2851, 0.2451]], "relaxed_in": "r²SCAN", "starting_structure": "a guess, made by putting other elements into another crystal's structure, and relaxing or resizing it with learned potentials"}, "values": {"largest_r_pm_per_V": null, "largest_n3r_pm_per_V": null, "largest_n3r_over_the_permittivity_along_the_field_pm_per_V": null, "largest_electrons_part_pm_per_V": 0.44, "refractive_indices_for_light_polarised": {"along a": 1.958, "along b": 1.977, "along c": 2.016}}, "ground_state": {"method": "r²SCAN", "program": "dft", "energy_above_hull_meV_per_atom": 5, "magnetic_order": "none"}, "notes_on_the_results": {"notes": ["No r is given. A vibration at Γ is imaginary, at 74i cm⁻¹, so in r²SCAN the crystal would distort, unless zero-point motion or heat holds it. The ions' response is given only at a minimum. That vibration's kinetic energy is 60% O and 38% Ba. Moving the atoms along the vibration at 74i cm⁻¹ would lower the space group to P2_1."]}, "run_times": {"this_property": ["r²SCAN DFPT Raman tensors and χ⁽²⁾ with their ground state (34 atoms, 9 k-points, 32-point k-mesh for the density and further k-points of its own for the field's response): 3.8 min on 16 vCPUs (AMD EPYC).", "r²SCAN DFPT Γ-point phonons, permittivity and Born charges with their ground state (34 atoms, 24 k-points, further k-points of its own for the field's response): 2.8 min on 16 vCPUs (AMD EPYC).", "Together these used 1.8 vCPU-hours."]}}